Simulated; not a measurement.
{"formula": "Hf8C4N", "space_group": "R-3m", "property": "plasma frequency and Fermi velocity", "method": {"name": "r²SCAN", "program": "The DFT code and BoltzTraP2 26.3.1", "known_error": "In our tests on 28 metals, its plasma frequencies missed the measured ones by 13% in the median and were mostly too high, most of all in the magnets Fe and FeSn, at 1.7 and 2.6 times the measured."}, "notes": ["BoltzTraP2 interpolated the bands from 728 irreducible k-points. The sums over the Fermi surface are at 300 K, without spin–orbit coupling. The plasma frequency is Drude's, unscreened. All electrons are taken to have one mean free path λ, which isn't calculated. Correlations that make electrons heavier are left out."], "structure": {"cell": {"a": 3.267, "c": 63.117}, "sites": [["Hf", "6c", 0, 0, 0.062], ["Hf", "6c", 0, 0, 0.1884], ["Hf", "6c", 0, 0, 0.312], ["Hf", "6c", 0, 0, 0.4387], ["C", "6c", 0, 0, 0.1251], ["C", "6c", 0, 0, 0.3751], ["N", "3a", 0, 0, 0]], "relaxed_in": "r²SCAN", "starting_structure": "a calculated one, made by putting other elements into a structure from the Materials Project or the Crystallography Open Database and relaxing it with the learned potential PET-OMat"}, "values": {"plasma_frequency_eV": 2.73, "rms_fermi_velocity_1e5_m_per_s": 3.32, "resistivity_times_mean_free_path_1e-16_ohm_m2": 23.9, "lowest_plasma_frequency_eV": 1.79, "highest_plasma_frequency_eV": 3.1, "resistivity_times_mean_free_path_along_best_axis_1e-16_ohm_m2": 19.1, "resistivity_times_mean_free_path_along_worst_axis_1e-16_ohm_m2": 48.5}, "ground_state": {"method": "r²SCAN", "program": "dft", "energy_above_hull_meV_per_atom": 50, "magnetic_order": "none"}, "notes_on_the_results": {"notes": ["The plasma frequency is 3.10 eV in the ab plane and 1.79 along c, with a root mean square of 2.73. On their own k-mesh, these sums have 0.39 states per eV and atom at the Fermi level.", "The resistivity times λ is 19.1 × 10⁻¹⁶ Ω m² in the ab plane and 48.5 along c, with a harmonic mean of 23.9.", "The remaining notes are on the crystal's structure and ground state.", "Another structure of this formula, one from Alexandria in space group R-3m too but with its atoms arranged differently, lies 40 meV per atom below the crystal."]}, "run_times": {"this_property": ["r²SCAN single point with band energies, 7 runs (13 atoms, 289 k-points): from 10 s (bands at 48 k-points) to 42 s (bands at 728 k-points) on 16 vCPUs (AMD EPYC), summing to 3.0 min.", "BoltzTraP2, band interpolation and Boltzmann transport, 4 runs (13 atoms, 6 bands): from 3 s (48 irreducible k-points) to 7 s (728 irreducible k-points) on 4 vCPUs (AMD EPYC), summing to 18 s.", "Together these used 48 vCPU-minutes."]}}